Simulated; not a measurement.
{"formula": "Y5AgAu4", "space_group": "P4/mmm", "property": "orbital make-up of the electronic states", "method": {"name": "r²SCAN, with Löwdin's projections of the states", "program": "our DFT code", "known_error": "In our tests on 61 crystals, our DFT code and VASP agreed within 0.05 eV on a centre and 1 point on a share nine times in ten, but another choice of orbitals often changes a share by 10 to 60% of itself, and typically moves a centre by 0.1 eV, or by 0.3 for an early metal's d and 0.7 for a metal's p."}, "notes": ["Our DFT code projects the states on free atoms' orbitals, made orthogonal by Löwdin's method, and our own script averages over energy, so counts and shares are approximate.", "A shell's centre is the mean energy of the middle 80% of its filled states, over all its element's atoms, and its marks are the means around their 10% and 90% points. Its count includes its share of the bonds, so a formally empty shell has one too.", "Energies are from the Fermi level, and states are counted down to −12 eV, or −17 for Y 4d. A shell may have gaps between its marks, so its centre is a mean and needn't be a level. Weight in a distant band can pull a mark far out, and the centre too.", "Densities of states are of both spins, and are converged to about 5%, except beside narrow peaks and in dips. Those at the Fermi level are averaged over about 0.1 eV, so beside a steep edge they take in its tail.", "The rest of the states lies in shells that aren't named, such as most elements' outer s, or in no orbital, as between the atoms. Most metals' empty p shells aren't projected on, so their neighbours' counts and shares take in part of that weight.", "The d shell of Y is wide enough to take in part of the neighbours' states, so its weight in the filled states and at the Fermi level can be too high.", "These states are calculated without spin–orbit coupling, which would split Au 5d."], "values": {"filled_shells": {"Y 4d": {"electrons_per_atom": 2.1, "centre_eV": -2.48, "lower_mark_eV": -5.6, "upper_mark_eV": -0.3}, "Ag 4d": {"electrons_per_atom": 9.7, "centre_eV": -5.21, "lower_mark_eV": -5.6, "upper_mark_eV": -4.6}, "Au 5d": {"electrons_per_atom": 9.6, "centre_eV": -5.05, "lower_mark_eV": -5.6, "upper_mark_eV": -4.2}}, "states_at_the_fermi_level_per_eV_per_atom": 0.52, "mean_states_per_eV_per_atom_in_ranges_from_the_fermi_level": {"−1.5 to 0 eV": 0.56, "−0.3 to 0 eV": 0.54, "0 to 0.3 eV": 0.55, "0 to 1.5 eV": 0.81}, "shares_at_the_fermi_level_percent": {"Y 4d": 63, "Au 5d": 6, "Ag 4d": 1, "the rest": 30}, "states_at_the_fermi_level_per_eV_per_atom_of_its_element": {"Y 4d": 0.65, "Ag 4d": 0.051, "Au 5d": 0.075}}, "structure": {"cell": {"a": 3.597, "c": 17.937}, "sites": [["Y", "1a", 0, 0, 0], ["Y", "2g", 0, 0, 0.1986], ["Y", "2g", 0, 0, 0.3968], ["Ag", "1d", 0.5, 0.5, 0.5], ["Au", "2h", 0.5, 0.5, 0.0999], ["Au", "2h", 0.5, 0.5, 0.3005]], "relaxed_in": "r²SCAN", "starting_structure": "a calculated one from the Alexandria database"}, "ground_state": {"method": "r²SCAN", "program": "our DFT code", "energy_above_hull_meV_per_atom": 29, "magnetic_order": "none"}, "notes_on_the_results": {"notes": ["Within 1.5 eV of the Fermi level the density of states, per eV and atom and averaged over about 0.1 eV, is highest (1.68) at +0.80 eV. It stays above half of that from +0.48 to +0.97 eV. Within 1.5 eV of the Fermi level it is lowest (0.21) at +1.15 eV."]}, "run_times": {"this_property": ["Our DFT code, r²SCAN single point with density of states (10 atoms, 300 k-points, 1,296-point k-mesh for the density of states): 20 s on 16 vCPUs (AMD EPYC)."]}}